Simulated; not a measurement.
{"formula": "ThRhSn", "space_group": "P-62m", "property": "surface energy and work function", "of": {"face": "(1 0 -1 0)", "termination": "half a plane of ThRhSn, with Sn at 1.63 Å beneath it as cut"}, "method": {"name": "r²SCAN on a slab", "program": "dft", "known_error": "In our r²SCAN tests, work functions were 0.2 eV too low on average and up to 0.7 (37 faces of 16 crystals), and five elements' mean surface energies within 21% of measurement; compounds' are untested."}, "notes": ["The surface stress is rough: in our test on one face of a metal, it went from 0.8 to 1.9 N/m with the mesh and the thickness.", "The cut leaves half of one plane on each side, and a face that ends in a whole plane can have very different values.", "The cut breaks 12.9 Th–Rh (3.07 to 3.12 Å), 12.9 Th–Sn (3.41 Å), 9.7 Rh–Sn (2.79 to 2.89 Å), 6.4 Sn–Sn (3.26 Å) and 6.4 Th–Th (3.94 Å) bonds per nm², for the two new faces together.", "The slab is bare and stoichiometric. A learned potential (PET-OMat) chose its cut and starting positions, from which r²SCAN relaxed it. A reconstruction may have been missed, and no other thickness was tried.", "The values leave out spin–orbit coupling."], "structure": {"cell": {"a": 7.548, "c": 4.117}, "sites": [["Th", "3f", 0.4134, 0, 0], ["Rh", "1a", 0, 0, 0], ["Rh", "2d", "1/3", "2/3", 0.5], ["Sn", "3g", 0.7507, 0, 0.5]], "relaxed_in": "r²SCAN", "starting_structure": "a calculated one from the Materials Project", "slab": {"atoms": 36, "thickness_A": 13.1, "surface_cell": {"a": 4.12, "b": 15.1, "gamma": 90.0}}}, "values": {"surface_energy_J_per_m2": 1.33, "work_function_eV": 3.84, "tensile_surface_stress_averaged_over_directions_N_per_m": 1.6, "outer_atoms_move_out_from_slab_middle_A": {"Sn": 0.19, "Rh": -0.42, "Th": -0.25}}, "ground_state": {"method": "r²SCAN", "program": "dft", "energy_above_hull_meV_per_atom": 0, "magnetic_order": "none"}, "notes_on_the_results": {"notes": ["Another cut of this face gives 1.31 J/m², as the mean of its two sides."]}, "run_times": {"this_property": ["The learned potential PET-OMat, first guess at the structure, which DFT may not use (9 atoms): 14 s on 4 vCPUs (AMD EPYC).", "The learned potential PET-OMat, screening and relaxations of candidate slabs, 3 runs (at most 112 atoms): from 24 s (1 face) to 2.1 min (10 faces) on 16 vCPUs, summing to 3.1 min.", "r²SCAN relaxation in a fixed cell, 4 runs (cell with vacuum): from 17 s (27 atoms, 25 k-points, 5 steps) to 87 s (36 atoms, 25 k-points, 5 steps) on 16 vCPUs, summing to 3.2 min.", "r²SCAN single point, 5 runs: from 25 s (18 atoms, 112 k-points, cell with vacuum) to 2.1 min (36 atoms, 56 k-points, cell with vacuum) on 16 vCPUs, summing to 5.5 min.", "r²SCAN single point, 3 runs (9 atoms): from 54 s (1,024 k-points) to 3.1 min (1,176 k-points) on 4 vCPUs (Intel Xeon), summing to 7.1 min.", "Together these used 3.6 vCPU-hours.", "These runs were for 4 cuts of its faces together."]}}